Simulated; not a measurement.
{"material": "4 layers of MoSe₂, stacked as AbA CaC AbA BaB", "series": ["4 layers of MoSe₂: the stacking changes"], "method": "Plane-wave PAW DFT in VASP, with static nuclei and a dipole correction, for a free-standing stack. It's relaxed in r²SCAN+rVV10 at 380 eV and 12×12 k-points, and again in each of rev-vdW-DF2, optB86b-vdW and LDA, on that method's own lattice. The lattice is the lone layer's. HSE06-D3(BJ) gives single points on the r²SCAN+rVV10 structures, at 350 eV and 6×6 k-points. Levels are generalised Kohn–Sham ones, on the mesh and the lines of symmetry, or for HSE06 on its mesh and at the main method's edges and valleys. Spin–orbit coupling is left out unless it's named, and starts with spin were tried in r²SCAN+rVV10. Each layer's type of structure is assumed, and it may never have been made in that form. The stacking is chosen, and keeps its threefold symmetry. It needn't be the lowest. The FFT grids are set by hand, so that compared runs share them, and VASP warns wherever one is under its accurate size.", "definitions": "A stacking's letters are its planes' sites from the bottom, with capitals for the anions and a space between layers. Two layers are parallel if the sites run the same way from the first plane of each to its second. The binding energy is against the layers alone on the same lattice, per area of one interface, and a spacing is between the facing planes of atoms. The potential's step is the electrostatic potential in the vacuum above less that below, and so is positive where the dipole points up. An electron's vacuum level is that much higher below than above. The polarisation is the dipole per area, which is ε₀ times the step. The moved electrons are those that cross the middle of a gap as the layers are put together.", "known_errors": ["Against measurements, r²SCAN+rVV10's mean absolute error, as a share of their mean, is 16% for the steps of BN's and four dichalcogenides' parallel stacks of 2 to 6 layers (chiefly Wang et al., arXiv:2108.07659, and Cao et al., arXiv:2407.20303; 14 values, mostly too low; 18% in changes between like cases, with 13 of 16 the right way; mark met); 0.3% for hexagonal layers' lattice constants, against their bulk crystals' (11 values, mostly too high; 2.2% in changes between like cases, with 53 of 53 the right way; mark met); 1.6% for the distances between layers' middles, against their bulk crystals' (13 values, mostly too high; 3.4% in changes between like cases, with 67 of 67 the right way; mark met). The marks are our own, and were set beforehand.", "r²SCAN+rVV10's steps are 10% off measured ones in bilayers and 20% in thicker stacks, for BN and dichalcogenides. It puts MoS₂'s above those of WS₂, MoSe₂ and WSe₂, where the one study of all four puts it lowest.", "The LDA has no long-range dispersion. Its binding energies in an early sample of bilayers differ from r²SCAN+rVV10's by 34% (144 cases, mostly below, and 50% at worst).", "Band edges and gaps weren't checked against measurements. These methods' gaps, HSE06's included, are usually under a free layer's quasiparticle gap."], "layers": [{"layer": "MoSe₂", "structure": "trigonal prismatic (H)", "r²SCAN+rVV10": {"own_lattice_constant_A": 3.302, "strain_percent": 0.0, "size_of_its_own_step_V": 0.0}}], "each_layer_against_the_one_below": ["parallel", "parallel", "antiparallel"], "lattice_constant_A": {"r²SCAN+rVV10": 3.302, "rev-vdW-DF2": 3.294, "optB86b-vdW": 3.291, "LDA": 3.244}, "binding_energy_meV_per_A2": {"r²SCAN+rVV10": 21.84, "LDA": 13.12}, "spacings_from_the_bottom_A": {"r²SCAN+rVV10": [3.256, 3.248, 3.256], "rev-vdW-DF2": [3.155, 3.156, 3.162], "optB86b-vdW": [3.168, 3.169, 3.172], "LDA": [3.044, 3.048, 3.046]}, "potential's_step_mV": {"r²SCAN+rVV10": -0.8, "rev-vdW-DF2": -0.1, "optB86b-vdW": -0.1, "LDA": 0.5, "HSE06-D3(BJ)": -0.9}, "methods_agree_on_its_sign": "too small to tell", "polarisation_pC_per_m": {"r²SCAN+rVV10": -0.007, "rev-vdW-DF2": -0.001, "optB86b-vdW": -0.001, "LDA": 0.004, "HSE06-D3(BJ)": -0.008}, "rise_of_the_mean_potential_at_the_atoms_from_each_layer_to_the_next_mV": {"r²SCAN+rVV10": [53.7, -47.3, -8.7], "rev-vdW-DF2": [61.4, -51.9, -11.5], "rev-vdW-DF2 with spin–orbit coupling": [61.2, -51.9, -11.4], "optB86b-vdW": [58.1, -49.5, -10.5], "LDA": [78.1, -64.4, -16.0], "HSE06": [52.5, -45.9, -8.7]}, "electrons_moved_up_across_each_gap_1e12_per_cm2": {"r²SCAN+rVV10": [-1.56, 1.53, 0.08]}, "gap_eV": {"r²SCAN+rVV10": 1.13, "rev-vdW-DF2": 0.941, "rev-vdW-DF2 with spin–orbit coupling": 0.92, "optB86b-vdW": 0.966, "LDA": 0.854, "HSE06": 1.548}, "valence_and_conduction_edges_against_the_vacuum_above_eV": {"r²SCAN+rVV10": [-5.266, -4.136], "rev-vdW-DF2": [-5.26, -4.319], "rev-vdW-DF2 with spin–orbit coupling": [-5.244, -4.324], "optB86b-vdW": [-5.225, -4.259], "LDA": [-5.219, -4.365], "HSE06": [-5.465, -3.917]}, "their_places": {"r²SCAN+rVV10": ["Γ, with 8%, 35%, 44% and 12% on the layers from the bottom", "0.56 of the way from Γ to K, with 13%, 40%, 33% and 13% on the layers from the bottom"], "rev-vdW-DF2 with spin–orbit coupling": ["Γ, with 8%, 35%, 45% and 12% on the layers from the bottom", "0.56 of the way from Γ to K, with 14%, 42%, 32% and 12% on the layers from the bottom"], "HSE06": ["Γ, with 9%, 36%, 44% and 12% on the layers from the bottom", "0.56 of the way from Γ to K, with 13%, 40%, 34% and 14% on the layers from the bottom"]}, "r²SCAN+rVV10_structure": {"cell_A": [[2.8598, -1.6511, 0.0], [2.8598, 1.6511, 0.0], [0.0, 0.0, 37.0]], "fractional_positions": {"Se": "0.0000 0.0000 0.1885; 0.0000 0.0000 0.2783; 0.6667 0.6667 0.3663; 0.6667 0.6667 0.4561; 0.0000 0.0000 0.5439; 0.0000 0.0000 0.6337; 0.3333 0.3333 0.7217; 0.3333 0.3333 0.8115", "Mo": "0.3333 0.3333 0.2334; 0.0000 0.0000 0.4112; 0.3333 0.3333 0.5888; 0.0000 0.0000 0.7666"}}, "run_times": ["r²SCAN+rVV10 relaxation in VASP, 3 runs (3 atoms): 43 to 107 s each on 8 vCPUs (AMD EPYC).", "r²SCAN+rVV10 relaxation in VASP (12 atoms): 651 s on 16 vCPUs (AMD EPYC).", "r²SCAN+rVV10 single point and bands in VASP (12 atoms): 190 s on 32 vCPUs (AMD EPYC).", "rev-vdW-DF2 relaxation in VASP, 3 runs (3 to 12 atoms): 55 to 457 s each on 8 vCPUs (AMD EPYC, Intel Xeon).", "rev-vdW-DF2 single point and bands in VASP (12 atoms): 159 s on 16 vCPUs (Intel Xeon).", "rev-vdW-DF2 single point and bands with spin–orbit coupling in VASP (12 atoms): 822 s on 32 vCPUs (AMD EPYC).", "optB86b-vdW relaxation in VASP, 3 runs (3 to 12 atoms): 57 to 469 s each on 8 vCPUs (AMD EPYC, Intel Xeon).", "optB86b-vdW single point and bands in VASP (12 atoms): 137 s on 16 vCPUs (AMD EPYC).", "LDA relaxation in VASP, 3 runs (3 to 12 atoms): 30 to 410 s each on 8 vCPUs (AMD EPYC, Intel Xeon).", "LDA single point and bands in VASP (12 atoms): 133 s on 16 vCPUs (AMD EPYC).", "r²SCAN+rVV10 single points with spin in VASP (12 atoms): 672 s on 16 vCPUs (AMD EPYC).", "r²SCAN+rVV10 single points of the layers, together and alone, in VASP (12 atoms): 256 s on 16 vCPUs (AMD EPYC).", "HSE06-D3(BJ) single point in VASP (12 atoms): 576 s on 32 vCPUs (AMD EPYC)."]}